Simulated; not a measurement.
{"formula": "Na3FeSn3S8", "space_group": "R-3m", "property": "Bader charges", "method": {"name": "r²SCAN, with Bader's analysis of the density", "program": "our DFT code", "known_error": "In our tests on over 100 crystals, our DFT code's and VASP's mean charges of an element differed by 0.01 e in the median, and by about 0.3 e at most, in perchlorates, where our DFT code's match a calculation with all the electrons."}, "notes": ["Sites are numbered by element in the order of the structure's list, and are given only where an element's atoms differ by 0.05 e or more.", "A Bader charge is not an oxidation state: in a salt it's usually smaller, and in an alloy it also counts how the atoms share the space.", "Our own script averages the atoms' charges, and gives any maximum of the density on a bond between two like atoms of a non-metal or metalloid to those atoms.", "Electrons between the atoms, as in an electride, count as an atom's unless the density has a maximum there.", "The values leave out spin–orbit coupling.", "The remaining notes are on the crystal's structure and ground state.", "Without a U, r²SCAN can turn an insulating sulfide or selenide with moments into a metal, as r²SCAN did GaV₄S₈ in our tests, though most such metals had no gap in HSE06 either.", "r²SCAN can give a metal moments that are too large, or that the real one lacks, and can choose the wrong order."], "caution": "The crystal's structure or ground state is in some doubt; see the notes after the results.", "structure": {"cell": {"a": 7.499, "c": 20.27}, "sites": [["Na", "9d", 0.5, 0, 0.5], ["Fe", "3a", 0, 0, 0], ["Sn", "9e", 0.5, 0, 0], ["S", "6c", 0, 0, 0.257], ["S", "18h", 0.1604, 0.8396, 0.0682]], "relaxed_in": "r²SCAN", "starting_structure": "a calculated one from the Alexandria database"}, "values": {"mean_charges_e": {"Na": 0.86, "Fe": 1.23, "Sn": 1.56, "S": -1.06}, "charges_of_unlike_sites_e": {"S1": -1.13, "S2": -1.04}, "mean_basin_volumes_Å3": {"Na": 9.6, "Fe": 10.6, "Sn": 15.8, "S": 30.0}}, "ground_state": {"method": "r²SCAN", "program": "our DFT code", "energy_above_hull_meV_per_atom": 43, "magnetic_order": "antiferromagnetic"}, "notes_on_the_results": {"notes": ["The remaining notes are on the crystal's structure and ground state.", "A non-collinear magnetic order, of which none was calculated, is likely to be lower."]}, "run_times": {"this_property": ["Our DFT code, r²SCAN single point with Bader charges (30 atoms, 144 k-points, spin-polarised): 99 s on 16 vCPUs (Intel Xeon)."]}}